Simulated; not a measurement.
{"property": "capture of carriers at a defect's level", "host": "silicon", "formula": "Si", "space_group": "Fd-3m", "defect": "As on a site of Si next to Pt on a site of Si", "symbol": "As_Si–Pt_Si", "level": "(0/-1)", "series": ["Capture at the levels of As_Si–Pt_Si in silicon", "Capture at the (0/-1) level of As_Si in silicon, alone and with a neighbouring defect", "Capture at the (0/-1) level of Pt_Si in silicon, alone and with a neighbouring defect"], "method": "Every value is calculated by DFT, and not measured, in our plane-wave PAW DFT code. Each is under its method's name: the screened hybrid HSE06; DD-r²SCAN, which is r²SCAN with a share of 1/ε∞ = 0.089 of unscreened exact exchange; the middle-range hybrid HISS; or plain r²SCAN, whose gap is too narrow. The cell has 216 sites, on r²SCAN's lattice, with a shifted 2×2×2 k-mesh and smooth cutoffs centred on 330 eV (HSE06 and HISS) and 570 eV (DD-r²SCAN and r²SCAN). Each charge's start came from a search of many sites, shapes and spins in r²SCAN and HSE06, on an earlier build. HSE06 relaxed those starts. To find two states that a downhill path joins, one charge's structure is then given the other charge and relaxed. Each method relaxed both states at those spins, and followed each along the line through the minima, with closed shells kept unpolarised. Lower electronic states were searched for at both minima's structures, and not at the other points. The points take a looser SCF tolerance than the default, which moved a test's energy by under 0.2 meV. Where the carrier leaves its orbital on the defect, the difference of the two curves is extended as a straight line. Levels have Kumagai and Oba's correction (Phys. Rev. B 89, 195205), and count from that method's own band edges. Cross-sections follow Alkauskas, Yan and Van de Walle (Phys. Rev. B 90, 075202), on each method's anharmonic curves. All take HSE06's electron–phonon coupling with the bands within 26 meV of the edge, uncorrected for the cell's charge, and a point charge's Sommerfeld factor at HSE06's harmonic mean mass. That analysis is by our own code. There is no spin–orbit coupling, dispersion term, vibrational entropy or narrowing of the gap by vibrations.", "lab_check": {"result": "This kind missed most of the marks that were set before it was compared with measurements. Only its levels passed. The figures are HSE06's, mostly for Si, Ge and GaN, and no gate oxide or silicon nitride was checked.", "levels": "Passed in HSE06 and DD-r²SCAN, and missed in the other two. 55 of 57 were found, and missed by 0.13 eV on average (10% of the gap), and by up to 0.67. DD-r²SCAN's missed by 0.13, HISS's by 0.18 and r²SCAN's by 0.28. Differences within a host missed by 0.14 eV, which is 90% of their mean size, though those over 0.2 eV had the right sign in 93% of pairs. The only three in oxides (Ga₂O₃ and ZnO) were all about 0.4 eV too shallow (34 to 71% of their depth). HSE06's gaps of GaN and AlN are 8% too narrow, and the other hybrids' 5 to 16% too wide. Oxides' gaps may be further off.", "relaxation_energies": "Missed. 20 were too large by 0.17 eV on average (53% of the measured mean), as an offset and not a factor, and the other hybrids' were larger still. In GaN about 0.07 eV of that comes from how the measured ones are defined. Changes within a host were good to 28%, and those over 0.1 eV had the right sign in 96% of pairs. Ten phonon energies were 37% too low, largely as they leave out the ions beyond the cell.", "light": "Missed. All 16 energies were too low, by 0.45 eV on average (17%; DD-r²SCAN's missed by 12% and HISS's by 11%) and by up to 1.3 in ZnO, though changes over 0.2 eV within a host all had the right sign. Ten widths in GaN were within 11% on average, but their order was unreliable.", "cross_sections": "Missed badly. 30 of 44 got a value. The 16 that release under three times their relaxation energy were off by a median factor of 10, and by up to 10⁵. The other 14 were off by a median factor of about 6,000, and by up to 10¹⁰ or more, nearly all too low, as were all 7 at attractive centres.", "barriers": "Missed. The cross-sections' own had a value for only 11, which missed by 0.02 eV on average, or as much as their size. Of the 16 classical barriers on the curves, 8 were under 0.1 eV, and the rest were 0.12 to 2.3 eV. So a high barrier or a small cross-section here doesn't show that the real capture is slow."}, "known_error": "A random sample, of 69 levels of 25 defects, was repeated in HSE06 in a cell about twice as large, at one k-point. In gaps over 2 eV the levels moved by 0.3% of the gap on average, the relaxation energies by 1.5% of their mean and the barriers by 5% of theirs. In narrower gaps those were 1.3%, 7% and 27%, the last mostly in a few cases. Cross-sections typically moved under twofold, but at worst by over 10⁵ (in Ge). By the later, fuller set of those repeats, about one in nine distances between the minima, and one in seven Huang–Rhys factors, moved by 10% or more. Searching 26 crossings in all coordinates changed their barriers by about 20% of their mean, and lowered 5 by over 0.1 eV. In a small cell, VASP's HSE06 repeated 172 sums of the two relaxation energies to 0.3% of their mean in the wider gaps, and to 0.5% in the narrower. In one more it ended in another electronic state, and was 55% higher. A barrier that rests on an extended curve is rough. Searching 61 defects again, with three times the random moves, found a lower state at 7 of their 183 stable charges (4%).", "definitions": "Q is the mass-weighted distance along the straight line from the higher charge's minimum (x = 0) to the lower's (x = 1). A charge's relaxation energy is its energy at the other's structure above its own minimum. Its phonon energy is from the cell's curvature along Q about that minimum, and its Huang–Rhys factor counts the phonons in its relaxation. A barrier on the curves is the least classical energy at which the two states meet, with the carrier at its band's edge. Tunnelling or a crossing off the line can make a real activation energy far lower, and a repulsive centre's field adds to it. Marcus's is (released − λ)²/4λ, for the mean relaxation energy λ, where the two are within twofold. A capture is inverted if it releases more than the final charge's relaxation energy. Light's energies are vertical ones, between the level and that band's edge. They're given where they lie in the gap and both charges keep the carrier on the defect, and don't show that it glows. A width is at half height, for a Gaussian. It takes one vibration along the line for all those in the cell, and so is narrower than they would give wherever soft and stiff ones both take part. A cross-section is for direct capture by many phonons alone, into one final structure, and is the coefficient over √(3kT/m), with the density-of-states mass. It leaves out capture through excited or hydrogen-like states, other vibrations, Auger capture and light, so a real one can be far larger. The carrier is taken to be in its band, though many oxides trap holes by themselves. A host's atom between the sites, with an empty site beside it, has sometimes just swung aside by about 1 Å, with its bonds whole. A small v is a vacancy.", "notes_with_values_in_HSE06_unless_they_name_another_method": ["Some of these results are doubtful; see the notes after them."], "band_gap_eV": {"HSE06": 1.14, "DD-r²SCAN": 1.15, "HISS": 1.42, "r²SCAN": 0.77}, "level_above_valence_band_eV": {"HSE06": 1.01, "DD-r²SCAN": 0.97, "HISS": 1.18, "r²SCAN": 0.78}, "distance_between_the_minima_u½Å": {"HSE06": 1.55, "DD-r²SCAN": 1.52, "HISS": 1.56, "r²SCAN": 1.44}, "longest_move_of_an_atom_Å": {"HSE06": 0.09, "DD-r²SCAN": 0.09, "HISS": 0.09, "r²SCAN": 0.08}, "states": [{"charge": 0, "net_spin_μB": 1, "structure_in_HSE06": "One As lies on a 4-fold site of Si, with 3 Si at 2.37 to 2.38 Å and 1 Pt at 2.44 Å. Those two atoms are 2.44 Å apart.", "relaxation_energy_eV": {"HSE06": 0.13, "DD-r²SCAN": 0.12, "HISS": 0.14, "r²SCAN": 0.08}, "phonon_energy_meV": {"HSE06": 21, "DD-r²SCAN": 21, "HISS": 22, "r²SCAN": 21}, "Huang_Rhys_factor": {"HSE06": 6.0, "DD-r²SCAN": 5.8, "HISS": 6.4, "r²SCAN": 4.0}}, {"charge": -1, "net_spin_μB": 2, "structure_in_HSE06": "One As lies on a 4-fold site of Si, with 3 Si at 2.37 Å and 1 Pt at 2.42 Å. Those two atoms are 2.42 Å apart.", "relaxation_energy_eV": {"HSE06": 0.12, "DD-r²SCAN": 0.12, "HISS": 0.13, "r²SCAN": 0.1}, "phonon_energy_meV": {"HSE06": 20, "DD-r²SCAN": 21, "HISS": 22, "r²SCAN": 20}, "Huang_Rhys_factor": {"HSE06": 5.8, "DD-r²SCAN": 5.6, "HISS": 6.2, "r²SCAN": 4.8}}], "electron_capture": {"reaction": "As_Si–Pt_Si(0) + e⁻ → As_Si–Pt_Si(-1)", "centre": "neutral", "energy_released_eV": {"HSE06": 0.13, "DD-r²SCAN": 0.18, "HISS": 0.24, "r²SCAN": -0.01}, "barrier_on_the_curves_eV": {"HSE06": 0.0, "DD-r²SCAN": 0.01, "HISS": 0.02, "r²SCAN": 0.03}, "Marcus's_barrier_eV": {"HSE06": 0.0, "DD-r²SCAN": 0.01, "HISS": 0.02, "r²SCAN": 0.03}, "emitted_light_eV": {"DD-r²SCAN": 0.06, "HISS": 0.11}, "absorbed_light_that_frees_the_carrier_eV": {"HSE06": 0.26, "DD-r²SCAN": 0.3, "HISS": 0.38, "r²SCAN": 0.07}, "direct_multiphonon_cross_section_at_300_K_cm²": {"HSE06": 1.9e-15, "DD-r²SCAN": 1.9e-15, "HISS": 1.4e-15, "r²SCAN": 1.2e-16}, "its_range_among_the_hybrids_in_decades": 0.1, "in_HSE06": {"coupling_eV_per_u½Å": 0.0084, "coupling_taken_at": "As_Si–Pt_Si(-1)", "Sommerfeld_factor_at_300_K": 1.0, "coefficient_at_300_K_cm³_per_s": 3.9e-08, "cross_section_cm²": {"150 K": 3.4e-15, "450 K": 1.3e-15}, "its_activation_energy_near_300_K_eV": -0.02}}, "hole_capture": {"reaction": "As_Si–Pt_Si(-1) + h⁺ → As_Si–Pt_Si(0)", "centre": "attractive", "energy_released_eV": {"HSE06": 1.01, "DD-r²SCAN": 0.97, "HISS": 1.18, "r²SCAN": 0.78}, "barrier_rests_on_an_extended_curve_in": "HSE06, DD-r²SCAN, HISS and r²SCAN", "barrier_on_the_curves_eV": {"HSE06": 1.22, "DD-r²SCAN": 1.19, "HISS": 1.47}, "Marcus's_barrier_eV": {"HSE06": 1.6, "DD-r²SCAN": 1.52, "HISS": 1.97, "r²SCAN": 1.32}, "emitted_light_eV": {"HSE06": 0.88, "DD-r²SCAN": 0.85, "HISS": 1.04, "r²SCAN": 0.7}, "its_width_at_0_K_eV": {"HSE06": 0.12, "DD-r²SCAN": 0.12, "HISS": 0.13, "r²SCAN": 0.07}, "absorbed_light_that_frees_the_carrier_eV": {"HSE06": 1.13, "DD-r²SCAN": 1.08, "HISS": 1.31}, "doubts_on_the_cross_section": "In HSE06 the capture releases over three times its relaxation energy, where one vibration gives far too little, and other routes usually take over. An attractive centre often captures much faster through its hydrogen-like states.", "direct_multiphonon_cross_section_at_300_K_cm²": {"HSE06": "under 1e-24", "DD-r²SCAN": "under 1e-24", "HISS": "under 1e-24"}, "in_HSE06": {"coupling_eV_per_u½Å": 0.014, "coupling_taken_at": "As_Si–Pt_Si(0)", "Sommerfeld_factor_at_300_K": 6.9}}, "agreement_between_methods": {"the_level_lies": {"in the gap's upper half": "HSE06, DD-r²SCAN and HISS", "outside the gap": "r²SCAN"}, "the_lower_barrier_on_the_curves_is": {"the electron's": "HSE06, DD-r²SCAN, HISS and r²SCAN"}, "the_electron's_capture_is": {"inverted": "HSE06, DD-r²SCAN and HISS", "not inverted": "r²SCAN"}, "the_hole's_capture_is": {"inverted": "HSE06, DD-r²SCAN, HISS and r²SCAN"}, "range_of_λ_among_the_hybrids_as_percent_of_its_mean": 15}, "atoms_in_HSE06": {"orbital_that_takes_the_carrier": "By Löwdin's projections at x = 0.5 and one k-point, which can make like atoms differ, it has 26% on Si1 (mostly p), 17% on Pt1 (mostly d) and 8% on Si3 (mostly p), and 12% on the half of the atoms that is furthest from the defect.", "bonds_and_near_distances_that_change_most_Å_from_0_to_-1": ["Si7–Si2 2.398 → 2.362", "Si3–Si8 2.396 → 2.362", "Si9–Si1 2.394 → 2.362", "Si10–Si1 2.392 → 2.361", "Si11–Si9 2.386 → 2.364", "Si10–Si12 2.385 → 2.364"], "columns": "atom | place at x = 0, in Å from the defect's middle | move to x = 1, in Å | moments at x = 0 and 1, in μB", "nearest_atoms": ["Pt1 | 0.70 0.71 -0.70 | 0.03 -0.01 -0.03 | 0.25 0.50", "As1 | -0.70 -0.71 0.70 | 0.03 0.01 -0.03 | 0.02 0.05", "Si1 | 2.13 -0.41 -2.13 | 0.00 -0.09 0.01 | 0.02 0.17", "Si2 | -0.47 2.05 -2.20 | 0.00 0.05 0.08 | 0.12 0.17", "Si3 | 2.20 2.05 0.47 | -0.08 0.04 0.00 | 0.12 0.17", "Si4 | -2.03 0.73 2.03 | 0.03 -0.01 -0.03 | 0.00 0.02", "Si5 | 0.76 -2.04 2.02 | 0.00 0.00 -0.01 | 0.01 0.02", "Si6 | -2.02 -2.04 -0.76 | 0.01 0.00 0.00 | 0.02 0.02", "Si7 | -1.87 3.40 -0.81 | -0.03 0.04 -0.01 | 0.01 0.05", "Si8 | 0.81 3.40 1.87 | 0.01 0.04 0.02 | 0.01 0.05", "Si9 | 3.45 -1.88 -0.78 | 0.02 -0.04 -0.03 | 0.02 0.05", "Si10 | 0.78 -1.89 -3.45 | 0.03 -0.04 -0.02 | 0.02 0.05", "Si11 | 4.83 -3.29 -2.13 | 0.02 -0.03 0.00 | 0.01 0.03", "Si12 | 2.13 -3.29 -4.83 | 0.00 -0.03 -0.02 | 0.01 0.03"]}, "curves_in_HSE06": {"columns": "x | Q in u½Å | the cell's energy in eV above its own minimum, of As_Si–Pt_Si(0) | of As_Si–Pt_Si(-1). Brackets mark a point that the curve leaves out, as one charge's electrons are changing their state there or before it, and a dash one that wasn't obtained.", "points": ["-4.59 | -7.14 | 2.583 | –", "-3.33 | -5.18 | 1.391 | –", "-2.17 | -3.37 | 0.597 | (1.013)", "-1.05 | -1.63 | 0.140 | 0.484", "0.00 | 0.00 | 0.000 | 0.119", "0.25 | 0.39 | 0.008 | 0.067", "0.50 | 0.78 | 0.032 | 0.030", "0.75 | 1.17 | 0.072 | 0.007", "1.00 | 1.55 | 0.127 | 0.000", "2.08 | 3.24 | (0.219) | 0.140", "3.25 | 5.05 | – | 0.585", "4.57 | 7.10 | – | 1.257", "6.69 | 10.39 | – | 2.957"]}, "host_crystal": {"primitive_cell_Å": ["0.0000 2.7221 -2.7221", "-2.7221 -2.7221 0.0000", "0.0000 2.7221 2.7221"], "supercell_matrix": [[-3, -6, -3], [-3, 0, 3], [-3, 0, -3]], "nearest_image_Å": 16.3, "means_over_directions_in_HSE06": {"optical_permittivity": 11.22, "static_permittivity": 11.2}, "masses_of_one_band_and_valley_in_HSE06": {"electron": {"density_of_states": 0.32, "harmonic_mean": 0.26}, "hole": {"density_of_states": 0.57, "harmonic_mean": 0.22}}}, "notes_on_the_results": {"notes_with_values_in_HSE06_unless_they_name_another_method": ["As_Si–Pt_Si(-1) has parallel spins that are shared among several atoms, which a hybrid's single determinant may favour too much.", "In the search for starts As_Si–Pt_Si(-1) had another spin within 0.1 eV, so its spin is undecided.", "In r²SCAN the search's lowest As_Si–Pt_Si(-1) had a net spin of 0 μB, but that method's values here are at HSE06's spin.", "In r²SCAN the level lies outside the gap, so one of the two charges would give up its carrier to a band."]}, "run_times": ["HSE06 relaxation and search for lower electronic states in our DFT code, 3 runs (216 atoms): 39 to 42 s each on one H100.", "HSE06 in our DFT code: both charges' relaxations, the points of both curves, and the searches for lower electronic states (216 atoms): 450 s on one H100.", "HSE06 relaxation of the perfect supercell, and band edges in the primitive cell, in our DFT code (216 atoms): 14 s on one H100.", "HSE06 electron–phonon couplings with the band edges in our DFT code (216 atoms): 320 s on one H100.", "DD-r²SCAN in our DFT code: both charges' relaxations, the points of both curves, and the searches for lower electronic states (216 atoms): 1,497 s on one H100.", "DD-r²SCAN relaxation of the perfect supercell, and band edges in the primitive cell, in our DFT code (216 atoms): 26 s on one H200.", "HISS in our DFT code: both charges' relaxations, the points of both curves, and the searches for lower electronic states (216 atoms): 413 s on one H100.", "HISS relaxation of the perfect supercell, and band edges in the primitive cell, in our DFT code (216 atoms): 37 s on one H200.", "r²SCAN in our DFT code: both charges' relaxations, the points of both curves, and the searches for lower electronic states (216 atoms): 6,000 s on 32 vCPUs (AMD EPYC 9755).", "r²SCAN relaxation of the perfect supercell, and band edges in the primitive cell, in our DFT code (216 atoms): 57 s on 32 vCPUs (AMD EPYC)."]}